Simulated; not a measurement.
{"formula": "RbAg2SbS4", "space_group": "P3_221", "property": "the band gap in LAK, TASK, mTASK or HLE17, semilocal stand-ins for a hybrid", "method": {"name": "a meta-GGA made for gaps, starting from the crystal as relaxed in r²SCAN+rVV10", "program": "VASP 6.6.1", "settings": {"functional": "LAK"}, "run_in": "LAK", "in_general": "Each meta-GGA is self-consistent on the ground state's structure and magnetic order, without spin–orbit coupling. Against measured gaps, our mean signed errors for s–p semiconductors and for insulators over 4.5 eV were: TASK +0.1 and −0.5 eV, mTASK +0.4 and +0.5, LAK −0.2 and −2.4, HLE17 −0.3 and −1.7, and r²SCAN −0.6 and −2.5. All were low for oxides with empty d shells, and TASK averaged −0.7 in oxides and fluorides. VASP gives the levels, and our own scripts find the band edges. Any check in GPAW calls Libxc through a wrapper of our own for LAK and HLE17, and makes some of its PAW files afresh."}, "structure": {"cell": {"a": 6.617, "c": 16.616}, "sites": [["Rb", "3a", 0.4462, 0, "2/3"], ["Ag", "6c", 0.0952, 0.3912, 0.5719], ["Sb", "3b", 0.2795, 0, "1/6"], ["S", "6c", 0.0189, 0.4969, 0.948], ["S", "6c", 0.0948, 0.7605, 0.5071]], "relaxed_in": "r²SCAN+rVV10", "starting_structure": "a measured one from the Crystallography Open Database"}, "values": {"band_gap_in_LAK_in_eV": 1.35, "excess_of_the_least_direct_gap_over_the_band_gap_in_LAK_in_eV": 0.12}, "notes_on_the_results": {"notes": ["Band gap in LAK, by VASP, on the structure that r²SCAN+rVV10 gave: 1.35 eV, indirect, from A to Γ. At their nearest, the two edges' k-points lie 0.19 Å⁻¹ apart. The least direct gap is 1.47 eV, at a point near k = (0, 0, 0.11). Here k is in the reciprocal axes of the conventional cell.", "Band gap in r²SCAN+rVV10 itself, by our DFT code in the ground state: 1.03 eV, indirect, from A to Γ."]}, "run_times": {"this_calculation": ["VASP, LAK ground state and band-edge search (24 atoms, 36 k-points): 20 min on 16 vCPUs (Intel Xeon)."]}}